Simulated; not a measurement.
{"formula": "Tl3Mn2CrTe6", "space_group": "C2/m", "property": "band gap", "method": {"name": "HSE06, without phonons or spin–orbit coupling", "program": "dft", "known_error": "In our tests HSE06 left no gap in two magnets that are measured to have one of about 1 eV or more."}, "notes": ["The calculation keeps the crystal's symmetry, so it could miss a gap that needs orbitals or charges to order, or atoms to pair.", "The remaining notes are on the crystal's structure and ground state.", "r²SCAN+rVV10 can give a metal moments that are too large, or that the real one lacks, and can choose the wrong order."], "values": {"band_gap_eV": 0.0}, "structure": {"cell": {"a": 7.157, "b": 12.39, "c": 7.989, "beta": 107.23}, "sites": [["Tl", "2a", 0, 0, 0], ["Tl", "4g", 0, 0.3338, 0], ["Mn", "4h", 0, 0.1666, 0.5], ["Cr", "2d", 0, 0.5, 0.5], ["Te", "4i", 0.2379, 0, 0.6965], ["Te", "8j", 0.2291, 0.3359, 0.6951]], "relaxed_in": "r²SCAN+rVV10", "starting_structure": "a calculated one from the Alexandria database"}, "ground_state": {"method": "r²SCAN+rVV10", "program": "dft", "energy_above_hull_meV_per_atom": 2, "band_gap_eV": 0.0, "band_gap_with_spin_orbit_eV": 0.0, "magnetic_order": "ferromagnetic"}, "notes_on_the_results": {"notes": ["Neither spin has a gap at the Fermi level in HSE06."]}, "run_times": {"this_property": ["HSE06 single point with band energies (12 atoms, 48 k-points, bands at 10 k-points, spin-polarised): 2.0 min on 16 vCPUs (Intel Xeon).", "HSE06 single point with band energies (12 atoms, 48 k-points, bands at 10 k-points, spin-polarised): 59 s on 32 vCPUs (Intel Xeon).", "PBEsol+U single point, 6 runs (12 atoms, 8 k-points, spin-polarised): 9 to 15 s each on 4 vCPUs (Intel Xeon), summing to 80 s.", "PBEsol+U search for the lowest filling of the orbitals (12 atoms, 8 k-points, spin-polarised, light settings): 21 s on 4 vCPUs (Intel Xeon).", "Together these used 71 vCPU-minutes."]}}